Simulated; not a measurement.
{"formula": "K2H2Po", "space_group": "C2/c", "property": "Bader charges", "method": {"name": "r²SCAN+rVV10, with Bader's analysis of the density", "program": "our DFT code", "known_error": "In our tests on over 100 crystals, our DFT code's and VASP's mean charges of an element differed by 0.01 e in the median, and by about 0.3 e at most, in perchlorates, where our DFT code's match a calculation with all the electrons."}, "notes": ["A Bader charge is not an oxidation state: in a salt it's usually smaller, and in an alloy it also counts how the atoms share the space.", "Our own script averages the atoms' charges, and gives any maximum of the density on a bond between two like atoms of a non-metal or metalloid to those atoms.", "The values leave out spin–orbit coupling.", "The remaining notes are on the crystal's structure and ground state.", "Nearly all the compounds of Po from which the hull is built are copies of like elements' compounds, so a missing competing phase is likelier than usual.", "Without spin–orbit coupling, the gap in r²SCAN+rVV10 of a compound of Pb, Bi or Po can be far wider than the real one, as it is in PbTe and Bi₂Te₃.", "With spin–orbit coupling a gap in r²SCAN+rVV10 is usually too narrow, so it needn't be nearer the real one than the gap without."], "structure": {"cell": {"a": 10.311, "b": 5.829, "c": 10.137, "beta": 110.58}, "sites": [["K", "8f", 0.1273, 0.2341, 0.1272], ["H", "8f", 0.223, 0.2942, 0.4822], ["Po", "4e", 0, 0.7302, 0.25]], "relaxed_in": "r²SCAN+rVV10", "starting_structure": "a guess, made by putting other elements into another crystal's structure, with its cell estimated from like compounds, by learned potentials and a fit to DFT's volumes"}, "values": {"mean_charges_e": {"K": 0.77, "H": -0.04, "Po": -1.47}, "mean_basin_volumes_Å3": {"K": 25.0, "H": 10.9, "Po": 70.8}}, "ground_state": {"method": "r²SCAN+rVV10", "program": "our DFT code", "energy_above_hull_meV_per_atom": 0, "magnetic_order": "none"}, "run_times": {"this_property": ["Our DFT code, r²SCAN+rVV10 single point with Bader charges (10 atoms, 160 k-points): 11 s on 16 vCPUs (Intel Xeon)."]}}